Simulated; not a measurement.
{"formula": "Ba5In4Te4S7", "space_group": "Imm2", "property": "vacancy", "of": {"defect": "Te vacancy", "site": ["Te", "4d", 0, 0.0893, 0.6524], "charge": 0}, "method": {"name": "r²SCAN+rVV10 supercell, relaxed in a fixed cell", "program": "dft", "known_error": "In 25 pure metals the vacancy's energy was 0.3 eV from the measured one on average and up to 1.1 eV off, and five vacancies other than O's in compounds with a gap were 0.2 to 1.1 eV too low; no alloy or metallic compound was checked, and of magnetic compounds only two oxides, whose O vacancies were 0.3 and 0.9 eV too high."}, "notes": ["It is in a supercell of 80 atoms that repeats every 11.5 Å.", "In the compound the chemical potential of Te is at most its element's, and wherever it is lower, the vacancy costs less by as much.", "Only the neutral defect was calculated, though in a crystal with a gap a charged one may cost less.", "An element's sites are numbered in the order in which the structure lists them.", "The values leave out spin–orbit coupling.", "The remaining notes are on the crystal's structure and ground state.", "The gap in r²SCAN+rVV10 is typically 20 to 30% too narrow, by our tests."], "values": {"formation_energy_with_its_atom_put_in_its_element_eV": 2.17, "the_same_with_no_atom_moved_eV": 3.0, "element_as": "trigonal Te (space group P3_121)", "change_of_net_moment_muB": 0.0}, "structure": {"cell": {"a": 4.391, "b": 39.104, "c": 7.361}, "sites": [["Ba", "2a", 0, 0, 0], ["Ba", "4d", 0, 0.1134, 0.1506], ["Ba", "4d", 0, 0.1846, 0.6505], ["In", "4d", 0, 0.302, 0.6298], ["In", "4d", 0, 0.4458, 0.0092], ["Te", "4d", 0, 0.0893, 0.6524], ["Te", "4d", 0, 0.2407, 0.0633], ["S", "2b", 0, 0.5, 0.1831], ["S", "4d", 0, 0.3418, 0.8835], ["S", "4d", 0, 0.3474, 0.3977], ["S", "4d", 0, 0.4476, 0.6744]], "relaxed_in": "r²SCAN+rVV10", "starting_structure": "a measured one from the Crystallography Open Database"}, "ground_state": {"method": "r²SCAN+rVV10", "program": "dft", "energy_above_hull_meV_per_atom": 1, "magnetic_order": "none"}, "notes_on_the_results": {"notes": ["Of the sites that DFT relaxed, the cheapest is Te1.", "Relaxing moves the nearest atoms: 2 In by 0.46 Å inwards. The only distance that shortens by 0.4 Å or more, to under 3.6 Å, is In–In, from 4.39 to 3.20 Å.", "The crystal's gap in r²SCAN+rVV10 is 1.66 eV, and the vacancy leaves no level deep in it, and no free electrons or holes. Its empty levels lie down to about 0.1 eV under the conduction band, and its filled levels lie in the valence band or near it, so any electrons that it frees lie that low, which doesn't rule out a deep donor.", "A learned potential (PET-OMat) gave DFT its first guesses, and found no other low minimum by pushing the atoms around this vacancy. From the undistorted crystal, DFT reached the same energy. Also relaxed: Te2, 0.12 eV higher (its largest move is In's 0.54 Å and its shortest new contact is In–In at 3.31 Å)."]}, "run_times": {"this_property": ["The learned potential PET-OMat, relaxations of a supercell with a vacancy (79 atoms, 2 defect positions): 46 s on 16 vCPUs (AMD EPYC).", "r²SCAN+rVV10 relaxation in a fixed cell, 5 runs (4 k-points): from 42 s to 72 s (both of those: 79 atoms, 9 steps) on 16 vCPUs (AMD EPYC), summing to 4.5 min.", "r²SCAN+rVV10 single point, 12 runs (79 atoms): from 31 s (4 k-points) to 91 s (4 k-points, spin-polarised) on 16 vCPUs (AMD EPYC), summing to 12 min.", "r²SCAN+rVV10 single point, 2 runs (20 atoms): 29 s (16 k-points) and 48 s (32 k-points) on 4 vCPUs (AMD EPYC).", "Together these used 4.6 vCPU-hours.", "Its runs, timed or not, include those on the perfect crystal, but not any shared ones behind its element's energy."]}}